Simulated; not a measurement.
{"formula": "BaSr2(BO3)2", "space_group": "C2/m", "property": "spin–orbit splittings at the band edges", "method": {"name": "r²SCAN with spin–orbit coupling", "program": "dft", "known_error": "In our tests on 11 semiconductors with no atom heavier than tellurium, r²SCAN's split-off energies were typically 5% under the measured ones (in Carrier and Wei, arXiv:cond-mat/0403409), while its gaps are usually too narrow, and its spin splittings have had only one test against measurement (Sakano et al., arXiv:1205.3005)."}, "notes": ["The bands, and so the gap, were made self-consistent with spin–orbit coupling, with no atom moved.", "The crystal has an inversion, which with time reversal keeps every level twofold, so no band's spins are split.", "The remaining notes are on the crystal's structure and ground state.", "The gap in r²SCAN is typically 20 to 30% too narrow, by our tests."], "structure": {"cell": {"a": 9.291, "b": 5.22, "c": 7.218, "beta": 114.16}, "sites": [["Ba", "2a", 0, 0, 0], ["Sr", "4i", 0.1903, 0, 0.6456], ["B", "4i", 0.4722, 0, 0.2818], ["O", "4i", 0.3122, 0, 0.1721], ["O", "8j", 0.057, 0.2728, 0.3331]], "relaxed_in": "r²SCAN", "starting_structure": "a calculated one from the Alexandria database"}, "values": {"r²SCAN_gap_without_the_coupling_eV": 3.59, "r²SCAN_gap_with_the_coupling_eV": 3.6, "valence_top_at": "Γ", "conduction_bottom_at": "Γ", "valence_spin_splitting_meV": 0, "valence_spin_splitting_coefficient_α_eV_Å": 0, "conduction_spin_splitting_meV": 0, "conduction_spin_splitting_coefficient_α_eV_Å": 0}, "ground_state": {"method": "r²SCAN", "program": "dft", "energy_above_hull_meV_per_atom": 84, "magnetic_order": "none"}, "notes_on_the_results": {"notes": ["Without the coupling, neither edge is a threefold level that lies clear of the other bands, so no split-off energy is given."]}, "run_times": {"this_property": ["r²SCAN+SOC single point with band energies (11 atoms, 60 k-points, with a search for the band edges over many further k-points): 15 s on 16 vCPUs (AMD EPYC)."]}}